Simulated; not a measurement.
{"series": "the N 1s line of N that is bonded to three Ga and one H at an interface, from that of the Al₀.₂₅Ga₀.₇₅N there, by the stack", "what_changes": "the stack, and the atom's own place and strain", "about": "These values are gathered from the members' own records, and the series may have further members that aren't given here. A pair of members is compared in the methods that have both. The methods disagree on it if two put it in opposite orders, each by more than any stated margin, and it's otherwise too close to tell if one is within that margin. Signs are counted likewise. A percentage is null where the mean size is within the margin. Agreement between methods doesn't show that they're right.", "quantities": [{"quantity": "its shift, in eV", "methods_and_checks": ["XPS binding energies by ΔSCF in VASP 6.6.1, with plane waves to 420 eV and PAW potentials, in the screened hybrid HSE06, the meta-GGA r²SCAN and the GGA PBEsol, each self-consistent. A binding energy is the total energy with one core electron taken from one atom, less the ground state's, with the atoms held. The valence electrons relax about the hole. The hole is spherical and has no spin, and the other core electrons are frozen, so there are no multiplets, spin–orbit splittings, satellites or widths. The structures were relaxed beforehand in our DFT code's HSE06. The runs have the one k-point (¼, ¼, ¼). The electron leaves the cell, and the hole's periodic images are removed by this study's own solution of Komsa and Pasquarello's model, with the layers' calculated optical permittivities. That leaves a lone hole at its nearest interface, with the thick layer on each side going on for ever, and with any layer of under 8.5 Å between them as it is. No layer has free carriers. Each binding energy is calculated as a difference from the same line in a gas, and put on an absolute scale by the measured N 1s at 405.56 eV in NH₃ (as given in Huang, J. Chem. Theory Comput., 20, 7990, 2024). A shift uses no measured value. The valence edge of Al₀.₂₅Ga₀.₇₅N is its bulk's, at the layer's middle in the clean stack, in each functional's own bands, and a crystal's includes spin–orbit coupling. Its distance from this cell's last filled level is our DFT code's, with r²SCAN's for PBEsol. A measurement from the Fermi level is higher by that level's height over the edge. Against measurements, this study's HSE06 values (r²SCAN's at metals) were off on average by 0.32 eV (28.4%) in 55 shifts of atoms at interfaces or defects (with the right sign in 50 of the 51 of 0.3 eV or more), 0.33 eV (12.1%) in 16 shifts between layers (with the right sign in 16 of the 16 of 0.3 eV or more) and 0.42 eV (42% of a typical shift of 1 eV) in 38 lines counted from another element's or from a metal's Fermi level. Our marks are 25% with nine right signs in ten for each of the first two groups, and 0.5 eV for the third. By those, the first misses. Without GeO₂'s values, whose miss led us to change Ge's PAW file, the first group was 0.29 eV (26.6%) off, and the first misses. 49 more measured values have no calculated one. A measured peak's assignment to a bonding is itself often inferred, and some were measured on another shell, as Ga's and Ge's 3d. As a test of the frozen core, HSE06's shifts between gas molecules were set against all-electron ΔSCF in PySCF: N 1s was, on average over 5 shifts, 0.07 eV (2%) off. Each value is one atom's, in one small model, and atoms of one bonding differ by a few tenths of an eV in a glass. The core is frozen but for the hole."], "members": [{"member": "N1 in a stack of Al₂O₃ on Al₀.₂₅Ga₀.₇₅N(0001), 1.0 Å into the Al₀.₂₅Ga₀.₇₅N from interface 2", "note": "The disorder of so small a cell leaves a built-in field of about 0.6 V/nm in the film, in HSE06, which shifts its levels with depth. The Al₂O₃ has partly ordered, following the crystal, with its O in five planes, so it is no true glass, though its band edges are taken as the glass's.", "HSE06": 1.02, "r²SCAN": 1.04, "PBEsol": 0.94}, {"member": "N7 in a stack of SiO₂ on the polar faces of Al₀.₂₅Ga₀.₇₅N, 0.9 Å into the Al₀.₂₅Ga₀.₇₅N from interface 2", "HSE06": 0.77, "r²SCAN": 0.79, "PBEsol": 0.72}], "agreement": {"margin": 0.1, "all methods": {"on_each_member's_sign": {"agree": 2, "disagree": 0}, "on_each_pair's_order": {"agree": 1, "disagree": 0}}, "r²SCAN against HSE06": {"on_each_member's_sign": {"agree": 2, "disagree": 0}, "on_each_pair's_order": {"agree": 1, "disagree": 0}, "mean_difference": 0.02, "mean_absolute_difference_as_percent_of_the_mean_size": 2.2, "mean_absolute_difference_in_changes_between_members_as_percent_of_their_mean_size": 0.0}, "PBEsol against HSE06": {"on_each_member's_sign": {"agree": 2, "disagree": 0}, "on_each_pair's_order": {"agree": 1, "disagree": 0}, "mean_difference": -0.065, "mean_absolute_difference_as_percent_of_the_mean_size": 7.3, "mean_absolute_difference_in_changes_between_members_as_percent_of_their_mean_size": 12.0}}}]}